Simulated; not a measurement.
{"formula": "Cu2InVS4", "space_group": "Ama2", "property": "orbital make-up of the electronic states", "method": {"name": "r²SCAN, with Löwdin's projections of the states", "program": "our DFT code", "known_error": "In our tests on 61 crystals, our DFT code and VASP agreed within 0.05 eV on a centre and 1 point on a share nine times in ten, but another choice of orbitals often changes a share by 10 to 60% of itself, and typically moves a centre by 0.1 eV, or by 0.3 for an early metal's d and 0.7 for a metal's p."}, "notes": ["Our DFT code projects the states on free atoms' orbitals, made orthogonal by Löwdin's method, and our own script averages over energy, so counts and shares are approximate.", "A shell's centre is the mean energy of the middle 80% of its filled states, over all its element's atoms, and its marks are the means around their 10% and 90% points. Its count includes its share of the bonds, so a formally empty shell has one too.", "Energies are from the valence-band top, and states are counted down to −12 eV, or −17 for In 5s, In 5p, V 3d and S 3p. A shell may have gaps between its marks, so its centre is a mean and needn't be a level. Weight in a distant band can pull a mark far out, and the centre too.", "The shares of the highest filled and the lowest empty state are means over any states that are degenerate with them. Those within 0.3 eV can differ, since a flatter band nearby can outweigh that state.", "The rest of the states lies in shells that aren't named, such as most elements' outer s, or in no orbital, as between the atoms. Most metals' empty p shells aren't projected on, so their neighbours' counts and shares take in part of that weight.", "These states are calculated without spin–orbit coupling, which would split In 5p.", "The remaining notes are on the crystal's structure and ground state.", "r²SCAN puts Cu's and Ag's filled d levels too high, so such a compound's gap is typically 0.6 to 1.1 eV too narrow, and can close."], "structure": {"cell": {"a": 7.333, "b": 18.231, "c": 5.378}, "sites": [["Cu", "4a", 0, 0, 0], ["Cu", "4b", 0.25, 0.1075, 0.4869], ["In", "4b", 0.25, 0.316, 0.3644], ["V", "4b", 0.25, 0.1075, 0.9862], ["S", "4b", 0.25, 0.0081, 0.749], ["S", "4b", 0.25, 0.2039, 0.7567], ["S", "8c", 0.006, 0.1066, 0.2208]], "relaxed_in": "r²SCAN", "starting_structure": "a calculated one from the Open Quantum Materials Database"}, "values": {"filled_shells": {"Cu 3d": {"electrons_per_atom": 9.6, "centre_eV": -2.38, "lower_mark_eV": -4.2, "upper_mark_eV": -0.9}, "In 5s": {"electrons_per_atom": 1.9, "centre_eV": -2.88, "lower_mark_eV": -5.5, "upper_mark_eV": -0.9}, "In 5p": {"electrons_per_atom": 0.9, "centre_eV": null, "lower_mark_eV": null, "upper_mark_eV": -0.8}, "V 3d": {"electrons_per_atom": 3.9, "centre_eV": -2.87, "lower_mark_eV": -6.7, "upper_mark_eV": -1.0}, "S 3p": {"electrons_per_atom": 4.6, "centre_eV": -3.29, "lower_mark_eV": -5.2, "upper_mark_eV": -0.7}}, "shares_within_0.3_eV_of_the_valence_band_top_percent": {"S 3p": 54, "Cu 3d": 37, "V 3d": 4, "In 5s": 2, "In 5p": 1, "the rest": 3}, "shares_within_0.3_eV_of_the_conduction_band_bottom_percent": {"V 3d": 64, "S 3p": 19, "Cu 3d": 7, "In 5p": 6, "the rest": 4}, "shares_of_the_highest_filled_state_percent": {"S 3p": 59, "Cu 3d": 37, "V 3d": 2, "In 5p": 1, "the rest": 2}, "shares_of_the_lowest_empty_state_percent": {"V 3d": 74, "S 3p": 11, "Cu 3d": 6, "In 5p": 6, "the rest": 4}}, "ground_state": {"method": "r²SCAN", "program": "our DFT code", "energy_above_hull_meV_per_atom": 113, "magnetic_order": "none"}, "notes_on_the_results": {"notes": ["Part of In 5p lies far down, among the s bands, which pull its lower mark down to −13.1 eV, and can pull its centre too, which comes out at −4.67 eV, so neither is given as a value."]}, "run_times": {"this_property": ["Our DFT code, r²SCAN single point with density of states (16 atoms, 100 k-points, 968-point k-mesh for the density of states): 87 s on 16 vCPUs (AMD EPYC)."]}}